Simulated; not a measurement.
{"formula": "FeNi2", "space_group": "Pnma", "property": "orbital make-up of the electronic states", "method": {"name": "r²SCAN, with Löwdin's projections of the states", "program": "our DFT code", "known_error": "In our tests on 61 crystals, our DFT code and VASP agreed within 0.05 eV on a centre and 1 point on a share nine times in ten, but another choice of orbitals often changes a share by 10 to 60% of itself, and typically moves a centre by 0.1 eV, or by 0.3 for an early metal's d and 0.7 for a metal's p."}, "notes": ["Our DFT code projects the states on free atoms' orbitals, made orthogonal by Löwdin's method, and our own script averages over energy, so counts and shares are approximate.", "A shell's centre is the mean energy of the middle 80% of its filled states, over all its element's atoms, and its marks are the means around their 10% and 90% points. Its count includes its share of the bonds, so a formally empty shell has one too.", "Energies are from the Fermi level, and states are counted down to −12 eV. A shell may have gaps between its marks, so its centre is a mean and needn't be a level. Weight in a distant band can pull a mark far out, and the centre too.", "Densities of states are of both spins, and are converged to about 5%, except beside narrow peaks and in dips. Those at the Fermi level are averaged over about 0.1 eV, so beside a steep edge they take in its tail.", "The rest of the states lies in shells that aren't named, such as most elements' outer s, or in no orbital, as between the atoms. Most metals' empty p shells aren't projected on, so their neighbours' counts and shares take in part of that weight.", "The remaining notes are on the crystal's structure and ground state.", "r²SCAN puts the magnetic metals Cr, Fe and Co too low in energy beside many of their compounds, so one that has been made can seem unstable, most of all where that element is among its competing phases.", "r²SCAN can give a metal moments that are too large, or that the real one lacks, and can choose the wrong order."], "structure": {"cell": {"a": 4.969, "b": 3.557, "c": 7.48}, "sites": [["Fe", "4c", 0.1411, 0.25, 0.0911], ["Ni", "4c", 0.1134, 0.25, 0.7547], ["Ni", "4c", 0.1352, 0.25, 0.419]], "relaxed_in": "r²SCAN", "starting_structure": "a calculated one from the Alexandria database"}, "values": {"filled_shells": {"Fe 3d": {"electrons_per_atom": 6.6, "centre_eV": -3.58, "lower_mark_eV": -5.4, "upper_mark_eV": -1.3}, "Ni 3d": {"electrons_per_atom": 8.8, "centre_eV": -2.49, "lower_mark_eV": -4.4, "upper_mark_eV": -1.1}}, "states_at_the_fermi_level_per_eV_per_atom": 0.55, "mean_states_per_eV_per_atom_in_ranges_from_the_fermi_level": {"−1.5 to 0 eV": 1.09, "−0.3 to 0 eV": 0.5, "0 to 0.3 eV": 0.83, "0 to 1.5 eV": 0.99}, "shares_at_the_fermi_level_percent": {"Ni 3d": 56, "Fe 3d": 26, "the rest": 17}, "states_at_the_fermi_level_per_eV_per_atom_of_its_element": {"Fe 3d": 0.44, "Ni 3d": 0.46}}, "ground_state": {"method": "r²SCAN", "program": "our DFT code", "energy_above_hull_meV_per_atom": 20, "magnetic_order": "ferromagnetic"}, "notes_on_the_results": {"notes": ["Within 1.5 eV of the Fermi level the density of states, per eV and atom and averaged over about 0.1 eV, is highest (3.31) at the lower end of that range. Within 1.5 eV of the Fermi level it is lowest (0.48) at −0.20 eV."]}, "run_times": {"this_property": ["Our DFT code, r²SCAN single point with density of states (12 atoms, 350 k-points, 2,106-point k-mesh for the density of states, spin-polarised): 2.0 min on 16 vCPUs (Intel Xeon)."]}}